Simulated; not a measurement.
{"material": "Ti₃Rh₅ on AlGaN₂(000-1)", "family": "contacts to nitride semiconductors", "design": {"semiconductor": "AlGaN2", "face": "(000-1)", "contact": "Ti3Rh5"}, "name": "Ti₃Rh₅ on AlGaN₂(000-1)", "semiconductor": "AlGaN2", "semiconductor_face": "(000-1)", "contact": "Ti3Rh5", "contact_structure": "relaxed from COD 1523696", "contact_space_group": "Pbam", "spin": "none, so any magnetic order is left out", "terminating_element": null, "segregated_element": null, "method": "Periodic cells of alternating semiconductor and contact, each with two interfaces and its own orientation of the contact, which takes the strain. The learned potential PET-MAD chose each cell's endings and arrangement. Our DFT code then relaxed all but the semiconductor's middle in r²SCAN (PAW, 480 eV). A barrier joins r²SCAN's Fermi level to the bulk's HSE06 band edges through the electrostatic potential in that middle, with spin–orbit coupling in the valence edge. It is the named face's, and the interface energy is the mean of that face's and the opposite one's. The interface energy is against the bulk semiconductor and the strained contact, whose strain energy is the learned potential's, at the chemical potentials given, which are in the middle of any range that is left free, and against the pure element for any added atoms. That with no reservoir has each cell at the potentials that favour it least, of those that the two crystals allow with the difference between the two mixed elements held as given. A relaxation has settled once its forces are under 0.12 eV/Å and the next step promises under 0.03 eV, or once they are under 0.35 eV/Å and two steps have gained under 0.03 eV.", "check_against_measurements": {"summary": "This method failed its comparison with measurements on such contacts. Against published electron barriers of 13 contacts on GaN and AlN, it was 1.16 eV off (root mean square), though studies of n-type and p-type layers differ by more than that among themselves. Within one study, the difference between two contacts was 1.00 eV off, which is worse than the 0.42 eV of predicting none. AlGaN₂, BN, most compounds and interface energies are unchecked. That comparison came before the search was made to favour stoichiometric faces, and a rerun of most of its cases was still worse than predicting none. The calculated gaps of GaN and AlN are 3.15 and 5.61 eV, against a measured 3.43 (Liu et al., MRS Proceedings) and 6.02 (Physical Review B 82, 075208, 2010). So these values are this method's, and aren't known to be a real contact's.", "properties": {}}, "notes": ["with one cell, the barrier is that of the arrangement found, and another search could give a different one", "across this face the ordered alloy is a stack of pure planes, and each face is tried with only three of its four endings, so which parent compound's layer the contact meets, and a surplus of up to a plane, needn't be a preference", "on this polar face the barrier is rough, as the potential's slope in the semiconductor's middle is followed in a straight line to the face", "every interface is clean and at 0 K; the search lets the outer 3 to 4 Å of each crystal mix, which for a reactive metal can take up most or all of the contact, as that may be only 11 Å thick", "the search is short and can miss the lowest arrangement, and the barriers have no image lowering or band bending", "the k-mesh is shifted to leave out the zone's centre, so states at a band's very edge aren't sampled; a negative barrier means that the Fermi level lies in the band, and its size is rough", "VASP supplied the band edges' small steps from the k-mesh to the true extrema, and the spin–orbit shift", "the two mixed elements' chemical potentials differ as the energies of formation of AlN and GaN do, or as nearly as the contact allows", "in choosing the cells, any more or less N than a stoichiometric face has was priced at whichever end of the semiconductor's range of chemical potentials favours it least", "AlGaN₂ is an ordered crystal, which stands for the alloy with equal parts", "the search could add or remove outer atoms, so the element that meets the contact needn't be the one that usually ends this face"], "electron_barrier_eV": 1.57, "hole_barrier_eV": 2.61, "hse06_band_gap_eV": 4.18, "interface_energy_J_per_m2": 1.54, "interface_energy_with_no_reservoir_J_per_m2": 2.58, "values_are": "means over the cells", "cells_without_a_result": 0, "barrier_standard_error_eV": 0.27, "barrier_standard_error_is": "from the 0.27 eV by which such a contact's cells usually scatter", "chemical_potentials_against_the_elements_eV": {"Al": -2.6, "Ga": -0.65, "N": -0.65, "Ti": -1.12, "Rh": -0.67}, "cells": [{"contact_face": "(010)", "contact_strains_percent": [2.1, 1.5], "area_angstrom2": 68.5, "formula": "Al32Ga32N68Rh39Ti29", "electron_barrier_eV": 1.57, "hole_barrier_eV": 2.61, "interface_energy_J_per_m2": 1.54, "rough_electron_barrier_at_the_opposite_face_eV": 1.86, "k_mesh": [6, 2, 1], "largest_force_eV_per_angstrom": 0.083, "relaxation_settled": true, "thickest_mixed_layer_angstrom": 0.9, "contact_atoms": 68, "contact_atoms_over_3.6_angstrom_from_the_semiconductors": 43, "structure_from_the_learned_potential": {"lattice_angstrom": [[4.718, 2.724, 0.0], [-6.291, 10.896, 0.0], [0.398, -3.873, 35.789]], "species": ["Ti", "Ti", "Ti", "Rh", "Rh", "Rh", "Rh", "Rh", "Rh", "Ti", "Ti", "Ti", "Rh", "Rh", "Rh", "Ti", "N", "N", "Ti", "Ti", "N", "N", "Ti", "Ga", "Ga", "N", "Ga", "N", "Ga", "N", "N", "N", "Ga", "N", "N", "N", "Ga", "Ga", "Ga", "Al", "Al", "Al", "Al", "Al", "Al", "Al", "Al", "N", "N", "N", "N", "N", "N", "N", "N", "Ga", "Ga", "Ga", "Ga", "Ga", "Ga", "Ga", "Ga", "N", "N", "N", "N", "N", "N", "N", "N", "Al", "Al", "Al", "Al", "Al", "Al", "Al", "Al", "N", "N", "N", "N", "N", "N", "N", "N", "Ga", "Ga", "Ga", "Ga", "Ga", "Ga", "Ga", "Ga", "N", "N", "N", "N", "N", "N", "N", "N", "Al", "Al", "Al", "Al", "Al", "Al", "Al", "Al", "N", "N", "N", "N", "N", "N", "N", "N", "Ga", "Ga", "Ga", "Ga", "Ga", "Ga", "Ga", "Ga", "N", "N", "N", "N", "N", "N", "N", "N", "Al", "Al", "Al", "Al", "Al", "Al", "Al", "Al", "N", "N", "N", "N", "N", "N", "N", "N", "Ti", "Ti", "Ti", "Ti", "Rh", "Ti", "Rh", "Rh", "Rh", "Rh", "Rh", "Ti", "Ti", "Rh", "Rh", "Rh", "Ti", "Ti", "Ti", "Rh", "Rh", "Rh", "Rh", "Rh", "Rh", "Ti", "Ti", "Ti", "Rh", "Rh", "Rh", "Ti", "Ti", "Ti", "Rh", "Rh", "Rh", "Rh", "Rh", "Rh", "Ti", "Ti", "Ti", "Rh", "Rh", "Rh", "Rh", "Rh", "Rh"], "cartesian_positions_angstrom": [[1.568, 4.1, -13.274], [-0.509, 7.725, -13.169], [-2.574, 11.293, -13.155], [-0.866, 2.726, -12.834], [-2.93, 6.307, -12.732], [-4.99, 9.916, -12.81], [3.274, 2.634, -12.002], [1.182, 6.236, -11.843], [-0.856, 9.912, -11.692], [0.946, 1.34, -11.664], [-1.044, 4.978, -11.45], [-3.156, 8.615, -11.454], [-1.31, 7.344, -10.613], [-3.315, 11.17, -10.47], [0.936, 3.64, -10.683], [-0.952, 12.388, -10.432], [-2.536, 3.986, -10.008], [4.299, 3.276, -10.309], [3.217, 5.064, -10.443], [-3.426, 5.74, -10.318], [-0.387, 9.039, -9.778], [-3.874, 9.306, -9.741], [2.687, 2.549, -9.445], [0.13, 3.708, -8.257], [-3.253, 8.997, -7.925], [-1.468, 2.918, -7.289], [-0.146, 9.106, -7.866], [-3.161, 5.504, -7.404], [1.633, 6.418, -8.056], [1.669, 2.656, -7.386], [0.072, 5.48, -7.41], [4.739, 2.668, -7.239], [-1.532, 6.412, -8.148], [-1.668, 8.137, -7.253], [-3.194, 10.773, -7.139], [-4.834, 8.161, -7.212], [-1.728, 11.673, -7.949], [-4.679, 11.572, -7.994], [3.238, 3.794, -7.28], [-0.027, 10.871, -5.342], [-3.153, 10.849, -5.303], [1.571, 8.202, -5.449], [-1.601, 8.142, -5.373], [3.167, 5.593, -5.353], [0.02, 5.474, -5.471], [0.053, -0.056, -5.321], [1.542, 2.686, -5.419], [-1.592, 11.788, -4.776], [-4.722, 11.806, -4.798], [-0.014, 9.054, -4.829], [-3.168, 9.042, -4.78], [1.567, 6.389, -4.846], [-1.563, 6.326, -4.844], [3.152, 3.668, -4.975], [0.046, 3.663, -4.832], [-1.573, 11.804, -2.846], [-4.718, 11.804, -2.846], [0.0, 9.08, -2.846], [-3.145, 9.08, -2.846], [1.573, 6.356, -2.846], [-1.573, 6.356, -2.846], [3.145, 3.632, -2.846], [0.0, 3.632, -2.846], [0.0, 10.896, -2.178], [-3.145, 10.896, -2.178], [1.573, 8.172, -2.178], [-1.573, 8.172, -2.178], [3.145, 5.448, -2.178], [0.0, 5.448, -2.178], [0.0, 0.0, -2.178], [1.573, 2.724, -2.178], [0.0, 10.896, -0.286], [-3.145, 10.896, -0.286], [1.573, 8.172, -0.286], [-1.573, 8.172, -0.286], [3.145, 5.448, -0.286], [0.0, 5.448, -0.286], [0.0, 0.0, -0.286], [1.573, 2.724, -0.286], [-1.573, 11.804, 0.286], [-4.718, 11.804, 0.286], [0.0, 9.08, 0.286], [-3.145, 9.08, 0.286], [1.573, 6.356, 0.286], [-1.573, 6.356, 0.286], [3.145, 3.632, 0.286], [0.0, 3.632, 0.286], [-1.573, 11.804, 2.252], [-4.718, 11.804, 2.252], [0.0, 9.08, 2.252], [-3.145, 9.08, 2.252], [1.573, 6.356, 2.252], [-1.573, 6.356, 2.252], [3.145, 3.632, 2.252], [0.0, 3.632, 2.252], [0.0, 10.896, 2.919], [-3.145, 10.896, 2.919], [1.573, 8.172, 2.919], [-1.573, 8.172, 2.919], [3.145, 5.448, 2.919], [0.0, 5.448, 2.919], [0.0, 0.0, 2.919], [1.573, 2.724, 2.919], [0.003, 10.896, 4.789], [-3.148, 10.907, 4.802], [1.577, 8.161, 4.8], [-1.564, 8.165, 4.799], [3.145, 5.448, 4.822], [0.007, 5.442, 4.814], [-0.006, 0.009, 4.8], [1.569, 2.732, 4.811], [-1.565, 11.812, 5.378], [-4.731, 11.812, 5.394], [0.01, 9.082, 5.38], [-3.142, 9.081, 5.354], [1.572, 6.355, 5.422], [-1.574, 6.344, 5.387], [3.141, 3.628, 5.419], [-0.0, 3.629, 5.421], [-3.133, 9.085, 7.273], [-1.551, 11.83, 7.313], [0.036, 9.083, 7.317], [-1.582, 6.316, 7.328], [1.53, 0.936, 7.338], [3.134, 3.628, 7.384], [-0.004, 3.627, 7.39], [1.571, 6.352, 7.393], [-3.149, 10.912, 7.91], [-1.559, 8.164, 7.922], [-4.693, 8.189, 8.0], [-0.019, 5.45, 8.057], [3.147, 5.435, 8.072], [1.562, 8.18, 8.086], [-1.579, 13.609, 8.079], [1.569, 2.72, 8.098], [-3.192, 10.951, 9.72], [-1.53, 8.121, 9.74], [-4.595, 8.231, 9.857], [-0.006, 5.483, 9.942], [3.129, 5.449, 9.971], [-1.594, 13.586, 9.985], [1.567, 2.72, 10.004], [1.538, 8.157, 10.013], [-3.023, 9.148, 10.402], [1.56, 6.344, 10.481], [-1.571, 11.699, 10.481], [-0.084, 9.15, 10.503], [-4.699, 11.749, 10.491], [-1.611, 6.411, 10.536], [-0.004, 3.66, 10.534], [3.151, 3.613, 10.605], [-1.693, 9.976, 11.65], [-1.948, 6.991, 12.447], [-4.49, 11.294, 12.444], [-0.111, 3.918, 12.493], [1.99, 5.793, 12.539], [3.259, 3.722, 12.656], [-1.809, 12.356, 12.725], [0.215, 8.821, 12.847], [1.441, 2.347, 13.712], [-2.495, 9.781, 13.904], [-0.407, 6.075, 13.996], [-4.721, 8.439, 13.922], [-2.671, 4.748, 14.205], [-0.903, 3.125, 14.83], [-5.202, 10.74, 14.924], [-2.972, 7.088, 15.019], [-2.853, 12.082, 15.207], [1.428, 4.586, 15.262], [-0.736, 8.362, 15.315], [-0.8, 10.75, 16.217], [3.502, 3.511, 16.219], [1.223, 7.003, 16.356], [-3.173, 9.407, 16.592], [1.126, 2.158, 16.488], [-1.106, 5.609, 16.627], [-3.175, 6.932, 17.544], [-5.276, 10.595, 17.466], [-1.052, 3.246, 17.478], [-0.684, 8.364, 17.894], [-2.77, 12.027, 17.84], [1.428, 4.7, 17.873], [-2.568, 9.711, 18.935], [1.619, 2.434, 18.949], [-0.459, 6.046, 18.988], [-0.201, 11.064, 18.951], [3.965, 3.794, 18.982], [1.906, 7.411, 18.992], [-2.326, 7.4, 20.046], [-4.451, 11.042, 19.997], [-0.246, 3.767, 20.058], [0.17, 8.838, 20.401], [-1.944, 12.492, 20.356], [2.259, 5.21, 20.439], [-1.905, 10.093, 21.251], [2.248, 2.802, 21.32], [0.167, 6.412, 21.382], [-4.278, 8.683, 21.685], [-0.135, 1.438, 21.76], [-2.208, 5.042, 21.757]]}, "structure_relaxed_in_r2scan": {"lattice_angstrom": [[4.718, 2.724, 0.0], [-6.291, 10.896, 0.0], [0.271, -3.798, 35.818]], "species": ["Ti", "Ti", "Ti", "Rh", "Rh", "Rh", "Rh", "Rh", "Rh", "Ti", "Ti", "Ti", "Rh", "Rh", "Rh", "Ti", "N", "N", "Ti", "Ti", "N", "N", "Ti", "Ga", "Ga", "N", "Ga", "N", "Ga", "N", "N", "N", "Ga", "N", "N", "N", "Ga", "Ga", "Ga", "Al", "Al", "Al", "Al", "Al", "Al", "Al", "Al", "N", "N", "N", "N", "N", "N", "N", "N", "Ga", "Ga", "Ga", "Ga", "Ga", "Ga", "Ga", "Ga", "N", "N", "N", "N", "N", "N", "N", "N", "Al", "Al", "Al", "Al", "Al", "Al", "Al", "Al", "N", "N", "N", "N", "N", "N", "N", "N", "Ga", "Ga", "Ga", "Ga", "Ga", "Ga", "Ga", "Ga", "N", "N", "N", "N", "N", "N", "N", "N", "Al", "Al", "Al", "Al", "Al", "Al", "Al", "Al", "N", "N", "N", "N", "N", "N", "N", "N", "Ga", "Ga", "Ga", "Ga", "Ga", "Ga", "Ga", "Ga", "N", "N", "N", "N", "N", "N", "N", "N", "Al", "Al", "Al", "Al", "Al", "Al", "Al", "Al", "N", "N", "N", "N", "N", "N", "N", "N", "Ti", "Ti", "Ti", "Ti", "Rh", "Ti", "Rh", "Rh", "Rh", "Rh", "Rh", "Ti", "Ti", "Rh", "Rh", "Rh", "Ti", "Ti", "Ti", "Rh", "Rh", "Rh", "Rh", "Rh", "Rh", "Ti", "Ti", "Ti", "Rh", "Rh", "Rh", "Ti", "Ti", "Ti", "Rh", "Rh", "Rh", "Rh", "Rh", "Rh", "Ti", "Ti", "Ti", "Rh", "Rh", "Rh", "Rh", "Rh", "Rh"], "cartesian_positions_angstrom": [[1.581, 3.995, -13.312], [-0.489, 7.608, -13.228], [-2.589, 11.148, -13.203], [-0.902, 2.602, -12.889], [-2.927, 6.175, -12.78], [-5.042, 9.74, -12.891], [3.25, 2.503, -12.084], [1.169, 6.122, -11.852], [-0.839, 9.748, -11.715], [0.925, 1.199, -11.693], [-1.077, 4.842, -11.441], [-3.182, 8.468, -11.453], [-1.313, 7.215, -10.627], [-3.342, 11.023, -10.561], [0.885, 3.512, -10.719], [-0.988, 12.249, -10.473], [-2.532, 3.88, -10.036], [4.292, 3.11, -10.427], [3.214, 4.914, -10.405], [-3.464, 5.632, -10.363], [-0.41, 8.954, -9.8], [-3.892, 9.212, -9.777], [2.652, 2.418, -9.536], [0.14, 3.688, -8.215], [-3.263, 9.011, -7.937], [-1.47, 2.963, -7.221], [-0.159, 9.12, -7.892], [-3.18, 5.511, -7.405], [1.647, 6.416, -8.044], [1.675, 2.682, -7.354], [0.064, 5.491, -7.422], [4.701, 2.722, -7.203], [-1.56, 6.421, -8.163], [-1.674, 8.146, -7.256], [-3.169, 10.779, -7.154], [-4.831, 8.168, -7.209], [-1.706, 11.754, -7.939], [-4.703, 11.635, -7.865], [3.265, 3.896, -7.75], [-0.034, 10.885, -5.349], [-3.154, 10.863, -5.311], [1.57, 8.189, -5.456], [-1.604, 8.146, -5.383], [3.175, 5.53, -5.352], [0.018, 5.461, -5.476], [-0.001, -0.0, -5.328], [1.592, 2.73, -5.423], [-1.593, 11.807, -4.77], [-4.717, 11.818, -4.792], [-0.015, 9.06, -4.815], [-3.167, 9.05, -4.768], [1.567, 6.383, -4.83], [-1.567, 6.331, -4.834], [3.149, 3.672, -4.819], [0.048, 3.661, -4.813], [-1.573, 11.804, -2.846], [-4.718, 11.804, -2.846], [0.0, 9.08, -2.846], [-3.145, 9.08, -2.846], [1.573, 6.356, -2.846], [-1.573, 6.356, -2.846], [3.145, 3.632, -2.846], [0.0, 3.632, -2.846], [0.0, 10.896, -2.178], [-3.145, 10.896, -2.178], [1.573, 8.172, -2.178], [-1.573, 8.172, -2.178], [3.145, 5.448, -2.178], [0.0, 5.448, -2.178], [0.0, 0.0, -2.178], [1.573, 2.724, -2.178], [0.0, 10.896, -0.286], [-3.145, 10.896, -0.286], [1.573, 8.172, -0.286], [-1.573, 8.172, -0.286], [3.145, 5.448, -0.286], [0.0, 5.448, -0.286], [0.0, 0.0, -0.286], [1.573, 2.724, -0.286], [-1.573, 11.804, 0.286], [-4.718, 11.804, 0.286], [0.0, 9.08, 0.286], [-3.145, 9.08, 0.286], [1.573, 6.356, 0.286], [-1.573, 6.356, 0.286], [3.145, 3.632, 0.286], [0.0, 3.632, 0.286], [-1.573, 11.804, 2.252], [-4.718, 11.804, 2.252], [0.0, 9.08, 2.252], [-3.145, 9.08, 2.252], [1.573, 6.356, 2.252], [-1.573, 6.356, 2.252], [3.145, 3.632, 2.252], [0.0, 3.632, 2.252], [0.0, 10.896, 2.919], [-3.145, 10.896, 2.919], [1.573, 8.172, 2.919], [-1.573, 8.172, 2.919], [3.145, 5.448, 2.919], [0.0, 5.448, 2.919], [0.0, 0.0, 2.919], [1.573, 2.724, 2.919], [0.008, 10.897, 4.796], [-3.144, 10.908, 4.81], [1.582, 8.161, 4.808], [-1.56, 8.166, 4.807], [3.15, 5.45, 4.832], [0.012, 5.442, 4.822], [-0.002, 0.01, 4.808], [1.573, 2.734, 4.818], [-1.558, 11.814, 5.369], [-4.725, 11.816, 5.386], [0.016, 9.084, 5.371], [-3.136, 9.083, 5.348], [1.578, 6.355, 5.417], [-1.568, 6.346, 5.377], [3.147, 3.63, 5.41], [0.006, 3.632, 5.418], [-3.124, 9.085, 7.282], [-1.538, 11.833, 7.317], [0.047, 9.085, 7.323], [-1.568, 6.318, 7.331], [1.543, 0.943, 7.346], [3.145, 3.629, 7.39], [0.01, 3.631, 7.405], [1.585, 6.351, 7.407], [-3.136, 10.915, 7.888], [-1.546, 8.166, 7.903], [-4.684, 8.189, 7.979], [-0.008, 5.456, 8.048], [3.163, 5.434, 8.058], [1.579, 8.18, 8.062], [-1.566, 13.614, 8.056], [1.584, 2.725, 8.089], [-3.164, 10.952, 9.716], [-1.508, 8.138, 9.74], [-4.592, 8.222, 9.863], [0.001, 5.497, 9.963], [3.143, 5.446, 9.983], [-1.576, 13.582, 9.982], [1.586, 2.723, 10.029], [1.552, 8.163, 10.008], [-3.014, 9.148, 10.363], [1.581, 6.348, 10.455], [-1.55, 11.712, 10.441], [-0.049, 9.145, 10.457], [-4.68, 11.744, 10.464], [-1.606, 6.428, 10.526], [0.005, 3.672, 10.513], [3.176, 3.61, 10.592], [-1.717, 9.965, 11.665], [-1.933, 6.989, 12.44], [-4.523, 11.323, 12.418], [-0.149, 3.849, 12.467], [2.005, 5.774, 12.534], [3.288, 3.717, 12.653], [-1.832, 12.276, 12.654], [0.086, 8.79, 12.856], [1.384, 2.352, 13.683], [-2.528, 9.771, 13.913], [-0.452, 6.025, 13.963], [-4.764, 8.451, 13.919], [-2.738, 4.743, 14.15], [-0.925, 3.196, 14.865], [-5.25, 10.77, 14.861], [-2.97, 7.104, 14.993], [-2.907, 12.097, 15.189], [1.42, 4.578, 15.22], [-0.756, 8.352, 15.336], [-0.848, 10.764, 16.188], [3.513, 3.545, 16.207], [1.223, 6.992, 16.307], [-3.221, 9.413, 16.572], [1.135, 2.174, 16.44], [-1.109, 5.626, 16.612], [-3.194, 6.92, 17.514], [-5.313, 10.616, 17.446], [-1.065, 3.234, 17.474], [-0.685, 8.367, 17.889], [-2.802, 12.038, 17.812], [1.413, 4.697, 17.86], [-2.623, 9.69, 18.904], [1.55, 2.404, 18.934], [-0.511, 6.025, 18.969], [-0.264, 11.056, 18.916], [3.902, 3.766, 18.992], [1.866, 7.39, 18.961], [-2.443, 7.351, 20.028], [-4.545, 10.993, 19.982], [-0.35, 3.714, 20.048], [0.088, 8.796, 20.389], [-2.034, 12.454, 20.364], [2.156, 5.157, 20.43], [-2.024, 10.04, 21.234], [2.111, 2.742, 21.326], [0.041, 6.334, 21.377], [-4.42, 8.627, 21.66], [-0.264, 1.382, 21.764], [-2.339, 4.969, 21.754]]}}], "notes_on_the_results": {"notes": ["the search could add or remove atoms at the chemical potentials given, as if from a reservoir, and the interface energy includes what that gained; had the two crystals been their only source, with pure elements left over or the alloy's proportions shifted, the same cells would give 2.58 J/m², or less if those elements reacted in turn"]}, "run_times": ["structure search with the learned potential PET-MAD (200 atoms): 1,504 s on 16 vCPUs (AMD EPYC).", "r²SCAN relaxation in our DFT code (200 atoms): 1,008 s on 16 vCPUs (Intel Xeon).", "r²SCAN single point in our DFT code (200 atoms): 1,684 s on 16 vCPUs (Intel Xeon)."]}